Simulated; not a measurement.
{"formula": "Pd17Se15", "space_group": "Pm-3m", "property": "optical response and colour of a metal", "method": {"name": "r²SCAN", "program": "dft", "known_error": "In our tests on 21 metals, its reflectance near 633 nm missed the measured one by 4 percentage points in the median, but by 19 to 28 in copper, TiN and AuAl₂, and in an earlier test by 38 in VN."}, "notes": ["The spectrum is that of independent particles, without local fields or spin–orbit coupling. The free electrons' damping isn't calculated, but taken as 0.1 eV. The transitions between bands are smeared by 0.1 eV, and their lifetimes, which would smooth peaks and dips, are left out.", "A reflectance is a flat surface's at normal incidence, and the colour is that of its mirror reflection in daylight. They and ε are means over polarisations. The film is free-standing and has that mean ε, and the sunlight is AM1.5G. The sphere is far smaller than the wavelength, and a value for a range is a mean over photon energy.", "The lowest plasmon is taken as the first energy at which ε₁ rises through zero with an ε₂ under 2, or under 5 if that zero is sharp. The strongest peak of energy loss can lie far higher. Over 8 eV ε₁ often grazes zero, so the plasmon can be many eV wide, and another zero could have counted. Its energy hasn't been tested against measurement."], "values": {"unscreened_plasma_energy_of_free_electrons_eV": 1.49, "lowest_plasmon_eV": 19.06, "interband_onset_eV": null, "reflectance_percent": {"450 nm": 42, "550 nm": 46, "633 nm": 46, "650 nm": 46}, "permittivity_at_633_nm": {"ε1": 4.9, "ε2": 16}, "interband_ε2": {"0.5 eV": 49, "0.75 eV": 32, "1 eV": 27, "1.25 eV": 19, "1.5 eV": 16, "2 eV": 16, "3 eV": 11, "5 eV": 5.8}, "colour_CIELAB": {"L*": 74, "a*": -2, "b*": 4, "C*": 4}, "sunlight_absorbed_by_an_opaque_piece_percent": 51, "daylight_through_a_10_nm_film_percent": 29, "absorption_of_a_small_sphere_in_water_um2_per_um3": {"400 to 700 nm": 17, "700 to 1350 nm": 6.8}, "mean_interband_ε2_from_800_to_2500_nm": 27}, "structure": {"cell": {"a": 10.695}, "sites": [["Pd", "1a", 0, 0, 0], ["Pd", "3c", 0, 0.5, 0.5], ["Pd", "6f", 0.2598, 0.5, 0.5], ["Pd", "24m", 0.1486, 0.1486, 0.3499], ["Se", "6e", 0.2414, 0, 0], ["Se", "12i", 0, 0.3306, 0.3306], ["Se", "12j", 0.5, 0.2699, 0.2699]], "relaxed_in": "r²SCAN", "starting_structure": "a measured one from the Crystallography Open Database"}, "ground_state": {"method": "r²SCAN", "program": "dft", "energy_above_hull_meV_per_atom": 0, "magnetic_order": "none"}, "notes_on_the_results": {"notes": ["The DFT code found the electrons' ground state again for the spectrum, with its own PAW datasets, at the structure that an earlier build had relaxed. The spectrum's ε₁ includes, at each photon energy, the part from the empty bands above those that are summed, and from the atoms' cores where their datasets allow that.", "The mean ε₁ first rises through zero at 0.68 eV, but with an ε₂ of 35 that is too damped to count as a plasmon. The lowest zero that is sharp, or has little loss, is the plasmon at 19.06 eV.", "The mean ε₂ of the transitions between bands is already over 1 at 0.3 eV, the lowest energy that is looked at, so no onset is given. A clear window, in which it stays under 1 just above the plasmon, is looked for only where the plasmon lies under 5 eV.", "The absorption of a small sphere of it in water has no strong, clear peak between 0.5 and 5 eV, but rises to 76 μm² per μm³ by 5 eV. The sphere's plasmon needs ε₁ near −3.5 and a small ε₂."]}, "run_times": {"this_property": ["r²SCAN single point with independent-particle optics (64 atoms, 54 k-points, 523 empty bands, k·p interpolation between the k-points): 9.4 min on 16 vCPUs (Intel Xeon)."]}}